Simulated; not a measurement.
{"series": "A free film of tetragonal (P4₂/nmc) Hf0.5Zr0.5O2 with (001) faces, 6 layers of cations thick, at its crystal's own lattice, with n × (HCl taken up) on each face of the cell", "what_changes": "the number n", "about": "These values are gathered from the members' own records, and the series may have further members that aren't given here. A pair of members is compared in the methods that have both. The methods disagree on it if two put it in opposite orders, each by more than any stated margin, and it's otherwise too close to tell if one is within that margin. Signs are counted likewise. A percentage is null where the mean size is within the margin. Agreement between methods doesn't show that they're right.", "quantities": [{"quantity": "the film's energy over the compound's usual crystal, against free HCl at 0 K, in meV per cation", "methods_and_checks": ["Single points, in VASP unless another code is named, on r²SCAN+rVV10 structures that the learned potential PET-MAD searched, at 0 K with static nuclei. One-shot HSE06 is HSE06's energy and levels on r²SCAN+rVV10's orbitals, without self-consistency. It hasn't been checked against measurements. A search with twice the effort, from another seed, found a lower form, by over 0.02 J/m², in 3 of 34 films with an ending or moved ions that keep their phase. The largest gain was 0.09 J/m², or 8% of their mean surface energy. The records give the forms so found, but a film with no such start may have missed as much."], "members": [{"member": "n = 1", "note": "It has left its phase, as it was cut, and its middle fits the monoclinic (P2₁/c) crystal. The bare film that its change counts from is only metastable, 0.13 J/m² over one that has left the phase, in r²SCAN+rVV10.", "r²SCAN+rVV10": 203.5, "r²SCAN": 173.6, "PBEsol": 162.9, "LDA": 153.5, "one-shot HSE06": 153.1, "HSE06": 152.4}, {"member": "n = 2", "note": "A film that we count as having left this phase is 0.08 J/m² lower in r²SCAN+rVV10. The bare film that its change counts from is only metastable, 0.13 J/m² over one that has left the phase, in r²SCAN+rVV10.", "r²SCAN+rVV10": 46.8, "r²SCAN": 72.7, "PBEsol": 55.1, "LDA": -45.3, "one-shot HSE06": 105.3, "HSE06": 102.9}], "agreement": {"margin": 3.0, "all methods": {"on_each_member's_sign": {"agree": 1, "disagree": 1}, "on_each_pair's_order": {"agree": 1, "disagree": 0}}, "r²SCAN against r²SCAN+rVV10": {"on_each_member's_sign": {"agree": 2, "disagree": 0}, "on_each_pair's_order": {"agree": 1, "disagree": 0}, "mean_difference": -2.0, "mean_absolute_difference_as_percent_of_the_mean_size": 22.3, "mean_absolute_difference_in_changes_between_members_as_percent_of_their_mean_size": 35.6}, "PBEsol against r²SCAN+rVV10": {"on_each_member's_sign": {"agree": 2, "disagree": 0}, "on_each_pair's_order": {"agree": 1, "disagree": 0}, "mean_difference": -16.1, "mean_absolute_difference_as_percent_of_the_mean_size": 19.5, "mean_absolute_difference_in_changes_between_members_as_percent_of_their_mean_size": 31.2}, "LDA against r²SCAN+rVV10": {"on_each_member's_sign": {"agree": 1, "disagree": 1}, "on_each_pair's_order": {"agree": 1, "disagree": 0}, "mean_difference": -71.0, "mean_absolute_difference_as_percent_of_the_mean_size": 56.8, "mean_absolute_difference_in_changes_between_members_as_percent_of_their_mean_size": 26.9}, "one-shot HSE06 against r²SCAN+rVV10": {"on_each_member's_sign": {"agree": 2, "disagree": 0}, "on_each_pair's_order": {"agree": 1, "disagree": 0}, "mean_difference": 4.05, "mean_absolute_difference_as_percent_of_the_mean_size": 43.5, "mean_absolute_difference_in_changes_between_members_as_percent_of_their_mean_size": 69.5}, "HSE06 against r²SCAN+rVV10": {"on_each_member's_sign": {"agree": 2, "disagree": 0}, "on_each_pair's_order": {"agree": 1, "disagree": 0}, "mean_difference": 2.5, "mean_absolute_difference_as_percent_of_the_mean_size": 42.8, "mean_absolute_difference_in_changes_between_members_as_percent_of_their_mean_size": 68.4}}}, {"quantity": "the film's gap, in eV", "methods_and_checks": ["Single points, in VASP unless another code is named, on r²SCAN+rVV10 structures that the learned potential PET-MAD searched, at 0 K with static nuclei. One-shot HSE06 is HSE06's energy and levels on r²SCAN+rVV10's orbitals, without self-consistency. The crystals' ionisation energies in HSE06, one-shot or self-consistent, against 9 from photoemission on oxides and GaN: 7% off on average (our mark is 10%), and 3 are too large in size; the changes between them are 71% off (mark 50%), and 24 of 27 go the right way. This missed our marks. A search with twice the effort, from another seed, found a lower form, by over 0.02 J/m², in 3 of 34 films with an ending or moved ions that keep their phase. The largest gain was 0.09 J/m², or 8% of their mean surface energy. The records give the forms so found, but a film with no such start may have missed as much. With hydrogen on the faces, the levels depend on which of several nearly tied arrangements is lowest. In 33 of our first 94 watered films with several forms, those within 0.1 eV of each other differed by over 0.5 eV in the vacuum's step, and by up to 1.9 eV, or 30% of an ionisation energy. One-shot gaps are wider than self-consistent ones by 10% in TiO2, 32% in CeO2, and within 5% of them in our other compounds that had both."], "members": [{"member": "n = 1", "note": "It has left its phase, as it was cut, and its middle fits the monoclinic (P2₁/c) crystal. The bare film that its change counts from is only metastable, 0.13 J/m² over one that has left the phase, in r²SCAN+rVV10.", "r²SCAN+rVV10": 3.93, "one-shot HSE06": 5.08, "HSE06": 4.94}, {"member": "n = 2", "note": "A film that we count as having left this phase is 0.08 J/m² lower in r²SCAN+rVV10. The bare film that its change counts from is only metastable, 0.13 J/m² over one that has left the phase, in r²SCAN+rVV10.", "r²SCAN+rVV10": 3.81, "one-shot HSE06": 4.98, "HSE06": 4.8}], "agreement": {"margin": 0.05, "all methods": {"on_each_member's_sign": {"agree": 2, "disagree": 0}, "on_each_pair's_order": {"agree": 1, "disagree": 0}}, "one-shot HSE06 against r²SCAN+rVV10": {"on_each_member's_sign": {"agree": 2, "disagree": 0}, "on_each_pair's_order": {"agree": 1, "disagree": 0}, "mean_difference": 1.16, "mean_absolute_difference_as_percent_of_the_mean_size": 30.0, "mean_absolute_difference_in_changes_between_members_as_percent_of_their_mean_size": 16.7}, "HSE06 against r²SCAN+rVV10": {"on_each_member's_sign": {"agree": 2, "disagree": 0}, "on_each_pair's_order": {"agree": 1, "disagree": 0}, "mean_difference": 1.0, "mean_absolute_difference_as_percent_of_the_mean_size": 25.8, "mean_absolute_difference_in_changes_between_members_as_percent_of_their_mean_size": 16.7}}}, {"quantity": "the energy of the change from the bare film, against free HCl at 0 K, in eV for each (HCl taken up)", "methods_and_checks": ["Single points, in VASP unless another code is named, on r²SCAN+rVV10 structures that the learned potential PET-MAD searched, at 0 K with static nuclei. One-shot HSE06 is HSE06's energy and levels on r²SCAN+rVV10's orbitals, without self-consistency. It hasn't been checked against measurements. A search with twice the effort, from another seed, found a lower form, by over 0.02 J/m², in 3 of 34 films with an ending or moved ions that keep their phase. The largest gain was 0.09 J/m², or 8% of their mean surface energy. The records give the forms so found, but a film with no such start may have missed as much."], "members": [{"member": "n = 1", "note": "It has left its phase, as it was cut, and its middle fits the monoclinic (P2₁/c) crystal. The bare film that its change counts from is only metastable, 0.13 J/m² over one that has left the phase, in r²SCAN+rVV10.", "r²SCAN+rVV10": -2.07, "r²SCAN": -1.923, "PBEsol": -1.894, "LDA": -2.312, "one-shot HSE06": -1.911, "HSE06": -1.909}, {"member": "n = 2", "note": "A film that we count as having left this phase is 0.08 J/m² lower in r²SCAN+rVV10. The bare film that its change counts from is only metastable, 0.13 J/m² over one that has left the phase, in r²SCAN+rVV10.", "r²SCAN+rVV10": -1.505, "r²SCAN": -1.264, "PBEsol": -1.271, "LDA": -1.752, "one-shot HSE06": -1.099, "HSE06": -1.103}], "agreement": {"margin": 0.03, "all methods": {"on_each_member's_sign": {"agree": 2, "disagree": 0}, "on_each_pair's_order": {"agree": 1, "disagree": 0}}, "r²SCAN against r²SCAN+rVV10": {"on_each_member's_sign": {"agree": 2, "disagree": 0}, "on_each_pair's_order": {"agree": 1, "disagree": 0}, "mean_difference": 0.194, "mean_absolute_difference_as_percent_of_the_mean_size": 10.9, "mean_absolute_difference_in_changes_between_members_as_percent_of_their_mean_size": 16.6}, "PBEsol against r²SCAN+rVV10": {"on_each_member's_sign": {"agree": 2, "disagree": 0}, "on_each_pair's_order": {"agree": 1, "disagree": 0}, "mean_difference": 0.205, "mean_absolute_difference_as_percent_of_the_mean_size": 11.5, "mean_absolute_difference_in_changes_between_members_as_percent_of_their_mean_size": 10.3}, "LDA against r²SCAN+rVV10": {"on_each_member's_sign": {"agree": 2, "disagree": 0}, "on_each_pair's_order": {"agree": 1, "disagree": 0}, "mean_difference": -0.245, "mean_absolute_difference_as_percent_of_the_mean_size": 13.7, "mean_absolute_difference_in_changes_between_members_as_percent_of_their_mean_size": 0.9}, "one-shot HSE06 against r²SCAN+rVV10": {"on_each_member's_sign": {"agree": 2, "disagree": 0}, "on_each_pair's_order": {"agree": 1, "disagree": 0}, "mean_difference": 0.282, "mean_absolute_difference_as_percent_of_the_mean_size": 15.8, "mean_absolute_difference_in_changes_between_members_as_percent_of_their_mean_size": 43.7}, "HSE06 against r²SCAN+rVV10": {"on_each_member's_sign": {"agree": 2, "disagree": 0}, "on_each_pair's_order": {"agree": 1, "disagree": 0}, "mean_difference": 0.281, "mean_absolute_difference_as_percent_of_the_mean_size": 15.7, "mean_absolute_difference_in_changes_between_members_as_percent_of_their_mean_size": 42.7}}}]}